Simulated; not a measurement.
{"formula": "Tl2NiCl2F2", "space_group": "C2/m", "property": "refractive index and optical absorption", "method": {"name": "r²SCAN+U+rVV10 by independent particles, moved to HSE06's gap, without excitons, local fields, phonons or spin–orbit coupling", "program": "dft", "known_error": "We have no test on magnets, and in our tests on 54 other crystals with direct gaps over 1.2 eV, it missed the refractive index measured below the gap by 3% on average."}, "notes": ["In a magnet one shift for all transitions is crude, and those within an ion's own shell, which colour many such crystals, are missing. Local fields would lower the index and the absorption most for light polarised perpendicular to its layers. In our tests on four layered semiconductors, that index less the one within the layers was 0.2 to 0.6 too high, so a large birefringence may be half the real one, and a small one many times too small or of the wrong sign. If p, d or f levels of Tl form a band edge, spin–orbit coupling mixes them, which can brighten a weak or forbidden transition, though not one that parity forbids, and can shrink the spread between polarisations.", "The onsets share the error of HSE06's gap. In our tests on 44 magnetic insulators of 3d metals, HSE06 missed the measured gap, mostly an edge of absorption, by 0.7 eV on average, and was usually too wide.", "The remaining notes are on the crystal's structure and ground state.", "In our tests on five chlorides and bromides, the gap in r²SCAN with a U was up to 1.5 eV too narrow. We have tested no fluoride, whose gap may be several eV too narrow.", "r²SCAN+U+rVV10 can choose the wrong magnetic order, or give one to a crystal that really has none."], "structure": {"cell": {"a": 12.323, "b": 3.6, "c": 7.629, "beta": 120.38}, "sites": [["Tl", "4i", 0.1725, 0, 0.7125], ["Ni", "2a", 0, 0, 0], ["Cl", "4i", 0.4467, 0, 0.7515], ["F", "4i", 0.1738, 0, 0.0534]], "relaxed_in": "r²SCAN+U+rVV10 (U = 2.4 eV on Ni)", "starting_structure": "a calculated one from the Alexandria database"}, "values": {"refractive_index_at_long_wavelengths": 1.98, "electronic_permittivity": 3.92, "refractive_index_at_589_nm": 2.04, "refractive_index_at_589_nm_by_polarisation": {"nearly perpendicular to the ab plane": 2.01, "at 6° from a": 2.02, "along b": 2.08}, "birefringence_at_long_wavelengths": 0.059, "birefringence_at_589_nm": 0.072, "abbe_number": 24, "onset_of_direct_absorption_at_1_per_μm_eV": 4.29, "onset_above_band_gap_eV": 0.24, "onset_of_direct_absorption_at_10_per_μm_eV": 4.71, "direct_absorption_at_589_nm_per_μm": 0, "efficiency_of_an_ideal_solar_cell_0.5_μm_thick_by_direct_absorption_percent": 0.0}, "ground_state": {"method": "r²SCAN+U+rVV10", "program": "dft", "energy_above_hull_meV_per_atom": 45, "magnetic_order": "antiferromagnetic"}, "notes_on_the_results": {"notes": ["Every transition is moved up by 0.88 eV, which makes the least direct gap 4.13 eV, as in HSE06. The band gap in HSE06 is 4.05 eV, and without phonons nothing is absorbed between the two.", "The transition across r²SCAN+U+rVV10's least direct gap is weak: its Kane energy 2|p|²/m is 0.05 eV, as a mean over polarisations. The first transition at that point whose mean Kane energy is 1 eV or more lies 1.47 eV higher.", "Some polarisation reaches 1 per μm at 4.17 eV, and at 4.39 eV all of them do, a spread of 0.22 eV. The first polarisation lies nearly perpendicular to the bc plane and the last at 6° from a, 34° apart.", "Up to 11 eV, the mean ε₂, smoothed by 0.1 eV, has peaks of 5.0 at 5.7 eV and 5.7 at 7.1 eV."]}, "run_times": {"this_property": ["HSE06 single point with band energies (14 atoms, 25 k-points, bands at 10 k-points, spin-polarised): 26 s on 16 vCPUs (AMD EPYC).", "r²SCAN+U+rVV10 single point with independent-particle optics (14 atoms, 150 k-points, 138 bands, k·p interpolation between the k-points, spin-polarised): 95 s on 16 vCPUs (Intel Xeon).", "r²SCAN+U+rVV10 single point with independent-particle optics (14 atoms, 150 k-points, 1 k-point for the optics, 37 empty bands, spin-polarised): 38 s on 16 vCPUs (Intel Xeon).", "Together these used 42 vCPU-minutes."]}}